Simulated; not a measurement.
{"formula": "NiMn2O6", "space_group": "P-31m", "property": "relaxed structure and formation energy", "method": {"name": "r²SCAN+U (U = 2.4 eV on Ni and 1.7 eV on Mn)", "program": "dft", "known_error": "On oxides and halides with a U in our tests, it missed measured formation enthalpies by 0.03 eV per atom and volumes by 1% on average. Its competing phases and elements may have used one too. Put on one zero, their energies agreed within 0.13 meV per atom in nine of ten, but about one magnetic run in fifty ended in another state."}, "notes": ["A learned potential took the relaxation's first steps, and DFT finished it. No distortion of lower symmetry was looked for, except any that an order of spins or orbitals brings, so the crystal may be unstable against one.", "The hull is built from a list of measured and predicted phases of these elements, in the same method. Most of those were relaxed by a learned potential and then loosely by DFT, which in a few left the potential's cell as it was.", "The energies of the metals with a U, and of O₂, F₂ and Cl₂, each have a shift that is fitted to measured formation enthalpies.", "The states at the Fermi level are averaged over about 0.1 eV.", "The formation energy is relative to Ni's fitted energy, Mn's fitted energy and O₂'s fitted energy.", "r²SCAN+U can choose the wrong magnetic order, or give one to a crystal that really has none."], "caution": "Some of these results are doubtful; see the notes after them.", "values": {"formation_energy_eV_per_atom": -1.392, "energy_above_hull_meV_per_atom": 139, "band_gap_eV": 0.0, "states_at_fermi_level_per_eV_per_atom": 0.27, "unenhanced_sommerfeld_coefficient_mJ_per_K2_per_mol_of_atoms": 0.63, "density_g_per_cm3": 5.16, "volume_Å3_per_atom": 9.46, "magnetic_order": "ferrimagnetic", "kind_of_order_is_decided_in_this_method": true, "net_moment_μB_per_formula_unit": 2.0, "dimensions_of_bonding": 3, "is_polar": false, "nearest_neighbours_Å": {"Mn–O": 1.87, "Ni–O": 2.02}, "neighbours": {"Ni": "6 O at 2.02 Å [NiO₆ octahedron, angles 85 to 95°]", "Mn": "6 O at 1.87 Å [MnO₆ octahedron, angles 83 to 94°]", "O": "2 Mn at 1.87 Å and 1 Ni at 2.02 Å"}, "shortest_distances_of_other_pairs_Å": {"Mn–Mn": 2.81, "Ni–Mn": 3.49}, "lowest_mixture_of_other_formulas": [{"formula": "NiMnO3", "space_group": "R-3", "share_of_atoms": 0.556, "formation_energy_eV_per_atom": -1.655, "structure_is_from": "the Materials Project"}, {"formula": "MnO2", "space_group": "P4_2/mnm", "share_of_atoms": 0.333, "formation_energy_eV_per_atom": -1.836, "structure_is_from": "the Materials Project"}, {"formula": "O2", "share_of_atoms": 0.111}], "energy_above_that_mixture_meV_per_atom": 139}, "structure": {"cell": {"a": 4.875, "c": 4.136}, "sites": [["Ni", "1a", 0, 0, 0], ["Mn", "2d", "1/3", "2/3", 0.5], ["O", "6k", 0.3525, 0, 0.257]], "relaxed_in": "r²SCAN+U (U = 2.4 eV on Ni and 1.7 eV on Mn)", "before_relaxation": {"source": "a calculated one from the Open Quantum Materials Database", "space_group": "P-31m", "cell": {"a": 4.879, "c": 4.188}, "sites": [["Ni", "1a", 0, 0, 0], ["Mn", "2d", "1/3", "2/3", 0.5], ["O", "6k", 0.3505, 0, 0.255]]}}, "notes_on_the_results": {"notes": ["Through its 6 O, Ni shares corners with 12 Mn. Through its 6 O, Mn shares edges with 3 Mn, and corners with 6 Ni.", "Another structure of this formula, one from the Materials Project in space group Cmce, lies 8 meV per atom below the crystal. That structure has a formation energy of −1.400 eV per atom and 11.0 Å³ per atom, and is listed with 18 atoms in its primitive cell. On its own mesh of k-points, that structure's gap is 1.7 eV in r²SCAN+U (a full calculation may find another magnetic order, and a gap that differs by about 1 eV).", "The Ni and Mn ions lie on a symmetry axis and, by a rough count from the net moment, may have their d level partly filled, and no run started from a Jahn–Teller distortion that alternates from ion to ion. So r²SCAN+U could have missed a gap that needs such a distortion, or an order of the orbitals or charges.", "Occupations of the d shells' natural orbitals, out of 1 for each spin, with U = 1.7 eV on Mn and 2.4 eV on Ni: Ni, majority 1.00 × 3, 0.99 × 2 and minority 0.95 × 3, 0.17 × 2; Mn, majority 0.97 × 2, 0.95, 0.51 × 2 and minority 0.33 × 2, 0.14 × 2, 0.12.", "The electrons with a U may settle in several states, and this is the lowest that a search found in this cell.", "It has no gap, as the valence and conduction bands overlap, by at least 0.41 eV.", "The crystal comes out as a metal with its U, which suits insulators: a U favours moments, and an order of charges or orbitals that would open a gap can be missed."]}, "run_times": {"relaxation_and_ground_state": ["The learned potential PET-OMat, first guess at the structure, which DFT may not use (9 atoms): 11 s on 4 vCPUs (AMD EPYC).", "r²SCAN+U single point, 23 runs: from 5 s (9 atoms, 80 k-points, spin-polarised, light settings) to 30 s (9 atoms, 150 k-points, spin-polarised) on 4 vCPUs (AMD EPYC), summing to 5.2 min.", "r²SCAN+U single point, 10 runs (spin-polarised): from 6 s (18 atoms, 196 k-points, light settings) to 45 s (18 atoms, 192 k-points, light settings) on 16 vCPUs (AMD EPYC), summing to 2.8 min.", "r²SCAN+U search for the lowest filling of the orbitals, 2 runs (9 atoms, 36 k-points, spin-polarised, light settings): 6 to 15 s each on 4 vCPUs (AMD EPYC).", "r²SCAN+U relaxation, 2 runs (9 atoms, 576 k-points, spin-polarised): 14 s (6 steps) and 15 s (7 steps) on 16 vCPUs (AMD EPYC).", "r²SCAN+U single point with band energies, 5 runs (9 atoms, 1,200 k-points, spin-polarised): from 11 s (bands at 21 k-points) to 24 s (bands at 543 k-points) on 16 vCPUs (AMD EPYC), summing to 83 s.", "Together these used 98 vCPU-minutes."]}}